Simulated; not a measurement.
{"formula": "Tb3Si2O6Cl5", "space_group": "C2/m", "property": "effective masses", "method": {"name": "r²SCAN without spin–orbit coupling or phonons, as the bare bands' conductivity masses, averaged over each edge's carriers at 300 K", "program": "Our DFT code and BoltzTraP2 26.3.1"}, "notes": ["A carrier's mass is the harmonic mean over directions.", "The distance to the next band is the least at one k-point, among the states within 0.1 eV of the edge.", "Real 4f levels, which are left out, can lie within the gap, and then take the place of a band edge.", "Coordinates of k are in the reciprocal axes of the conventional cell.", "The remaining notes are on the crystal's structure and ground state.", "Tb is calculated as trivalent, with its 4f electrons held in the core, so their moment and levels are left out. Its PAW file is pslibrary's, regenerated with an added f projector that was set by agreement with VASP.", "Tb's filled 4f level can really lie above the anions' bands, and narrow the gap greatly.", "The gap in r²SCAN is usually too narrow, unless a real 4f level lies inside it."], "caution": "Some of these results are doubtful; see the notes after them.", "structure": {"cell": {"a": 10.576, "b": 10.418, "c": 11.677, "beta": 103.21}, "sites": [["Tb", "4e", 0.25, 0.25, 0], ["Tb", "8j", 0.1669, 0.2486, 0.6694], ["Si", "8j", 0.0363, 0.1453, 0.144], ["O", "4g", 0, 0.142, 0], ["O", "4i", 0.0479, 0, 0.1935], ["O", "8j", 0.0872, 0.2187, 0.8281], ["O", "8j", 0.1744, 0.2177, 0.1718], ["Cl", "4i", 0.2233, 0, 0.6658], ["Cl", "4i", 0.3133, 0, 0.0029], ["Cl", "4i", 0.3779, 0, 0.3581], ["Cl", "8j", 0.1055, 0.2189, 0.4201]], "relaxed_in": "r²SCAN", "starting_structure": "a calculated one from the Materials Project"}, "values": {"electron_mass_mₑ": 1.7, "electron_masses_by_direction_mₑ": {"along b": 0.67, "along a": 4.4, "normal to the ab plane": 14}, "electron_density_of_states_mass_mₑ": 2.9, "effective_density_of_conduction_states_at_300_K_per_cm3": 1.3e+20, "conduction_bottom_at": "zone-boundary point k = (1, 0, −0.5)", "distance_to_the_next_conduction_band_eV": 0.24, "hole_mass_mₑ": 5.2, "hole_masses_by_direction_mₑ": {"along b": 3.3, "at 8° from c": 5.0, "at 8° from the normal to the bc plane": 15}, "hole_density_of_states_mass_mₑ": 5.6, "effective_density_of_valence_states_at_300_K_per_cm3": 3.3e+20, "valence_top_at": "Γ", "distance_to_the_next_valence_band_eV": 0.01}, "ground_state": {"method": "r²SCAN", "program": "our DFT code", "energy_above_hull_meV_per_atom": 0, "magnetic_order_without_4f_moments": "none"}, "notes_on_the_results": {"on_the_method": {"known_error": "We have no test on bands as narrow as its holes', whose masses depend strongly on the functional, and whose real carriers often hop as small polarons."}}, "run_times": {"this_property": ["Our DFT code, r²SCAN single point with band energies, 5 runs (32 atoms, 18 k-points): from 19 s (bands at 32 k-points) to 58 s (bands at 320 k-points) on 16 vCPUs (AMD EPYC), summing to 3.6 min.", "BoltzTraP2, band interpolation and Boltzmann transport (32 atoms, 12 bands, 477 irreducible k-points): 5 s on 4 vCPUs (Intel Xeon).", "Together these used 58 vCPU-minutes."]}}